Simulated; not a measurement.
{"formula": "Zn2Ni3O8", "space_group": "P6_3mc", "property": "surface energy and band edges", "of": {"face": "(0 0 0 1)", "terminations": ["Zn, with 3 O at 0.50 Å beneath it as cut", "Zn, with 4 O at 0.96 Å beneath it as cut"]}, "method": {"name": "r²SCAN+U (U = 2.4 eV on Ni) on a slab", "program": "dft"}, "notes": ["The cut breaks 14.4 Zn–O (2.01 to 2.13 Å) bonds per nm², for the two new faces together.", "The slab's two sides differ, so its energy and stress are their means, and any pair of numbers is in the order of the terminations.", "With a U, the d or f electrons at a face may have several states, and no other was sought.", "The slab is bare and stoichiometric. A learned potential (PET-OMat) chose its cut.", "The remaining notes are on the crystal's structure and ground state.", "In a compound of low-spin Fe, Co or Ni without moments, the gap in r²SCAN+U can be too wide as well as too narrow."], "caution": "Some of these results are doubtful; see the notes after them.", "structure": {"cell": {"a": 5.658, "c": 9.08}, "sites": [["Zn", "2b", "1/3", "2/3", 0], ["Zn", "2b", "1/3", "2/3", 0.384], ["Ni", "6c", 0.1647, 0.8353, 0.6728], ["O", "2a", 0, 0, 0.0706], ["O", "2b", "1/3", "2/3", 0.7782], ["O", "6c", 0.1554, 0.8446, 0.2786], ["O", "6c", 0.4813, 0.5187, 0.5554]], "relaxed_in": "r²SCAN+U (U = 2.4 eV on Ni)", "starting_structure": "a calculated one from the Alexandria database", "slab": {"atoms": 78, "thickness_A": 27.2, "surface_cell": {"a": 5.66, "b": 5.66, "gamma": 120.0}}}, "values": {"mean_surface_energy_J_per_m2": null, "ionisation_energy_eV": null, "electron_affinity_eV": null}, "ground_state": {"method": "r²SCAN+U", "program": "dft", "energy_above_hull_meV_per_atom": 104, "magnetic_order": "none"}, "notes_on_the_results": {"notes": ["As cut, the slab has an electric field inside, from a polar cut or from charge that passes between its sides, and it wasn't relaxed. Another termination of this face needn't have one. Such a field tilts a slab's levels, and makes its energy depend on its thickness. So its figures are unreliable, and none is given as a value.", "The remaining notes are on the crystal's structure and ground state.", "Another structure of this formula, one from the Materials Project in space group C2/m, lies 22 meV per atom below the crystal."], "on_the_method": {"known_error": "None applies, since it gives no value."}}, "run_times": {"this_property": ["The learned potential PET-OMat, first guess at the structure, which DFT may not use (26 atoms): 10 s on 4 vCPUs (AMD EPYC).", "The learned potential PET-OMat, screening and relaxations of candidate slabs, 8 runs: from 10 s (at most 128 atoms) to 5.7 min (at most 200 atoms, 5 faces) on 16 vCPUs, summing to 21 min.", "r²SCAN+U single point, 28 runs: from 19 s (26 atoms, 800 k-points) to 22 min (156 atoms, 40 k-points, cell with vacuum) on 16 vCPUs, summing to 2.4 h.", "r²SCAN+U single point, 3 runs (26 atoms): from 36 s (100 k-points) to 3.0 min (165 k-points) on 4 vCPUs (Intel Xeon), summing to 5.8 min.", "r²SCAN+U single point, 2 runs (234 atoms, 30 k-points, cell with vacuum): 16 min each on 32 vCPUs (Intel Xeon).", "r²SCAN+U relaxation in a fixed cell, 6 runs (cell with vacuum): from 66 s (78 atoms, 12 k-points, 12 steps) to 4.8 min (130 atoms, 28 k-points, 4 steps) on 16 vCPUs, summing to 16 min.", "r²SCAN+U single point with band energies, 2 runs (130 atoms, 60 k-points, bands at 18 k-points, cell with vacuum): 5.1 to 8.2 min each on 16 vCPUs.", "r²SCAN+U single point with band energies, 2 runs (26 atoms, bands at 1 k-point): 28 s (75 k-points) and 37 s (100 k-points) on 4 vCPUs (Intel Xeon).", "HSE06 single point with band energies (26 atoms, 75 k-points, bands at 1 k-point): 32 s on 16 vCPUs (AMD EPYC).", "HSE06 single point, 2 runs (78 atoms, 12 k-points, cell with vacuum): 4.2 to 4.4 min each on 16 vCPUs (AMD EPYC).", "Together these used 71 vCPU-hours.", "These runs were for 10 cuts of its faces together."]}}